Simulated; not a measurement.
{"formula": "CaNi2AsN", "space_group": "Cmcm", "property": "magnetic ground state among collinear orders", "method": {"name": "r²SCAN", "program": "dft", "known_error": "On metals of V to Ni other than oxides and halides in our tests, it told rightly whether a magnet has a net moment or is an antiferromagnet in 82 of 96, made strong magnets' net moments 14% too large on average, and gave moments to 13 of 22 that have no magnetic order. Its competing phases and elements may have used any of our builds. Put on one zero, their energies agreed within 0.13 meV per atom in nine of ten, but about one magnetic run in fifty ended in another state."}, "notes": ["The moments are spins alone, and a site's is that within a sphere whose radius is about 0.4 of its atom's shortest bond.", "Plain r²SCAN's moments in the antiferromagnetic metals that we tested were about right where the measured ones are large, but 1 to 2 μB too high where those are about 2 μB or less. Plain r²SCAN also gives moments, small or large, to many metals that have no magnetic order."], "caution": "Some of these results are doubtful; see the notes after them.", "values": {"magnetic_order": "antiferromagnetic", "kind_of_order_is_decided_in_this_method": true, "net_moment_μB_per_formula_unit": 0.0, "site_moments_μB": {"Ni": [0.46, -0.46], "N": [0.33, -0.33]}, "list_of_orders": [{"order": "the ground state's order (spins opposed in none of the Ni–Ni pairs at 2.62 Å, half at 2.84 Å and 2/3 at 3.63 Å)", "energy_meV_per_magnetic_atom": -11.4}, {"order": "spins opposed in none of the Ni–Ni pairs at 2.62 Å, all at 2.84 Å and none at 3.63 Å", "energy_meV_per_magnetic_atom": -4.3}, {"order": "spins opposed in all of the Ni–Ni pairs at 2.62 Å, all at 2.84 Å and none at 3.63 Å", "energy_meV_per_magnetic_atom": -0.4}, {"order": "parallel spins", "energy_meV_per_magnetic_atom": 0}]}, "structure": {"cell": {"a": 3.65, "b": 11.163, "c": 6.725}, "sites": [["Ca", "4c", 0, 0.4642, 0.25], ["Ni", "8f", 0, 0.1592, 0.0539], ["As", "4c", 0, 0.7345, 0.25], ["N", "4a", 0, 0, 0]], "relaxed_in": "r²SCAN", "starting_structure": "a calculated one from the Alexandria database"}, "ground_state": {"method": "r²SCAN", "program": "dft", "energy_above_hull_meV_per_atom": 30}, "notes_on_the_results": {"notes": ["By their coarse meshes of k-points, the list's energies can be several meV off.", "Spins are parallel out to 2.64 Å, and opposed in half of the Ni–Ni pairs at 2.82 Å and in none at 3.63 Å. The spins form (110) layers 1.1 to 2.4 Å apart, two up and two down. The pairs that N bridges at over 140° are Ni–N–Ni at 3.63 Å (180°), all parallel.", "This is the lowest state found from 14 collinear starts. The list's distances and energies, per Ni, are from rougher runs with fewer k-points, on the structure relaxed from parallel spins. With the two compared states relaxed and with the full k-points, this state lies 11.2 meV per Ni below parallel spins. The list leaves out further states, from +0.5 up.", "In its magnetic order, a distortion strains the crystal by up to 0.2% and shifts atoms by up to 0.02 Å, which is averaged out in the structure that is given."]}}